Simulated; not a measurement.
{"formula": "Ti4CoGa3", "space_group": "P4/mmm", "property": "magnetic ground state among collinear orders", "method": {"name": "r²SCAN", "program": "dft", "known_error": "On metals of V to Ni other than oxides and halides in our tests, it told rightly whether a magnet has a net moment or is an antiferromagnet in 82 of 96, made strong magnets' net moments 14% too large on average, and gave moments to 13 of 22 that have no magnetic order. Its competing phases and elements may have used any of our builds. Put on one zero, their energies agreed within 0.13 meV per atom in nine of ten, but about one magnetic run in fifty ended in another state."}, "notes": ["The moments are spins alone, and a site's is that within a sphere whose radius is about 0.4 of its atom's shortest bond.", "A label such as Ti1 counts that element's sites, in the structure's order.", "r²SCAN puts the magnetic metals Cr, Fe and Co too low in energy beside many of their compounds, so one that has been made can seem unstable, most of all where that element is among its competing phases.", "Plain r²SCAN's moments in the antiferromagnetic metals that we tested were about right where the measured ones are large, but 1 to 2 μB too high where those are about 2 μB or less. Plain r²SCAN also gives moments, small or large, to many metals that have no magnetic order."], "caution": "Some of these results are doubtful; see the notes after them.", "structure": {"cell": {"a": 2.827, "c": 14.941}, "sites": [["Ti", "2g", 0, 0, 0.1075], ["Ti", "2g", 0, 0, 0.3684], ["Co", "1c", 0.5, 0.5, 0], ["Ga", "1d", 0.5, 0.5, 0.5], ["Ga", "2h", 0.5, 0.5, 0.239]], "relaxed_in": "r²SCAN", "starting_structure": "a calculated one from the Alexandria database"}, "values": {"magnetic_order": "antiferromagnetic", "kind_of_order_is_decided_in_this_method": false, "net_moment_μB_per_formula_unit": 0.0, "site_moments_μB": {"Ti1": [0.1, -0.1], "Ti2": [0.1, -0.1], "Co": [1.22, -1.22]}, "list_of_orders": [{"order": "the ground state's order (spins opposed in none of the Co–Co pairs at 2.83 Å and all at 14.94 Å)", "energy_meV_per_magnetic_atom": -0.5}, {"order": "parallel spins", "energy_meV_per_magnetic_atom": 0}, {"order": "spins opposed in none of the Co–Co pairs at 2.83 Å and half at 14.94 Å", "energy_meV_per_magnetic_atom": 0.3}, {"order": "spins opposed in half of the Co–Co pairs at 2.83 Å and all at 14.94 Å", "energy_meV_per_magnetic_atom": 5.8}, {"order": "spins opposed in all of the Co–Co pairs at 2.83 Å and all at 14.94 Å", "energy_meV_per_magnetic_atom": 9.4}]}, "ground_state": {"method": "r²SCAN", "program": "dft", "energy_above_hull_meV_per_atom": 61}, "notes_on_the_results": {"notes": ["By their coarse meshes of k-points, the list's energies can be several meV off.", "The magnetic order is undecided, since the lowest states are too close to rank with confidence. One of them has a net moment of 1.1 μB per formula unit, and the values are for another. Spins are parallel out to 14.41 Å, and opposed in all of the Co–Co pairs at 14.94 Å and in all at 15.21 Å. The spins form alternating (001) layers, 14.9 Å apart.", "This is the lowest state found from 11 collinear starts. The list's distances and energies, per Co, are from rougher runs with fewer k-points, on the structure relaxed from parallel spins. With the full k-points, and relaxed only where that promised a gain, this state lies 0.5 meV per Co below parallel spins. Relaxing this order promised next to no gain, so its structure is the one to which the parallel start relaxed. The list leaves out further states, from +6.5 up."]}}